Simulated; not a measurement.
{"series": "Exchange of hydroxide, oxide or water for HF, to give W(VI) with 4 × fluoride, at a net charge of q", "what_changes": "the net charge q, by protons", "about": "These values are gathered from the members' own records, and the series may have further members that aren't given here. A pair of members is compared in the methods that have both. The methods disagree on it if two put it in opposite orders, each by more than any stated margin, and it's otherwise too close to tell if one is within that margin. Signs are counted likewise. A percentage is null where the mean size is within the margin. Agreement between methods doesn't show that they're right.", "quantities": [{"quantity": "log₁₀ K of exchange, with 12 outer waters", "methods_and_checks": ["Single points in def2-TZVPD and SMD water, with any CCSD(T) in a local approximation (DLPNO) and near its basis limit, on B3LYP-D4's structures and vibrations of the lowest forms that a learned potential proposed, at 25 °C. Any CCSD(T) has ωB97M-V's outer waters. All methods share their arrangements, which scatter by about 6 kJ/mol a solute, so small differences between members may be chance. We found too few measured constants of this sort to check it. As a rough guide, this is the check of our binding constants. Against 553 binding constants that were measured, or follow from measured constants, ωB97M-V's values with 12 outer waters were 2.5 powers of ten off on average (50% of their mean size), with a mean error of +1.8.", "The local approximation can err more for a metal's oxo ions than for other species. On seven such reactions it was within 0.04 eV of canonical CCSD(T) for four, and off by 1.0, 2.2 and 2.3 powers of ten for the rest, the last being for HMnO₄'s pKa with no outer waters, which it puts at −2.0 against the canonical −4.3 (about 50% off)."], "members": [{"member": "q = 0", "note": "[WOF₃(OH)(H₂O)] + HF ⇌ [WOF₄(H₂O)] + H₂O.", "ωB97M-V": -4.8, "PBE0-D3(BJ)": -6.6, "r²SCAN-D4": -6.7, "CCSD(T)": -5.1}, {"member": "q = −1", "note": "[WO₂F₃(H₂O)]⁻ + HF ⇌ [WOF₄(OH)]⁻ + H₂O.", "ωB97M-V": -2.1, "PBE0-D3(BJ)": -2.2, "r²SCAN-D4": -3.1}, {"member": "q = −2", "note": "[WO₂F₃(OH)]²⁻ + HF ⇌ [WO₂F₄]²⁻ + H₂O.", "ωB97M-V": 5.7, "PBE0-D3(BJ)": 3.6, "r²SCAN-D4": 3.9, "CCSD(T)": 5.3}]}, {"quantity": "log₁₀ K of exchange, with no outer waters", "methods_and_checks": ["Single points in def2-TZVPD and SMD water, with any CCSD(T) in a local approximation (DLPNO) and near its basis limit, on B3LYP-D4's structures and vibrations of the lowest forms that a learned potential proposed, at 25 °C. Each species' form was chosen by ωB97M-V, allowing for outer waters, and so needn't be its lowest without them, or in another method. We found too few measured constants of this sort to check it. As a rough guide, this is the check of our binding constants. Against 553 binding constants that were measured, or follow from measured constants, ωB97M-V's values with no outer waters were 9.3 powers of ten off on average (185% of their mean size), with a mean error of +9.3.", "The local approximation can err more for a metal's oxo ions than for other species. On seven such reactions it was within 0.04 eV of canonical CCSD(T) for four, and off by 1.0, 2.2 and 2.3 powers of ten for the rest, the last being for HMnO₄'s pKa with no outer waters, which it puts at −2.0 against the canonical −4.3 (about 50% off)."], "members": [{"member": "q = 0", "note": "[WOF₃(OH)(H₂O)] + HF ⇌ [WOF₄(H₂O)] + H₂O.", "ωB97M-V": 1.9, "PBE0-D3(BJ)": 1.4, "r²SCAN-D4": 2.3, "LC-ωPBE-D3(BJ)": 2.4, "CCSD(T)": 1.6}, {"member": "q = −1", "note": "[WO₂F₃(H₂O)]⁻ + HF ⇌ [WOF₄(OH)]⁻ + H₂O.", "ωB97M-V": 3.0, "PBE0-D3(BJ)": 2.9, "r²SCAN-D4": 4.1, "LC-ωPBE-D3(BJ)": 3.7}, {"member": "q = −2", "note": "[WO₂F₃(OH)]²⁻ + HF ⇌ [WO₂F₄]²⁻ + H₂O.", "ωB97M-V": 8.1, "PBE0-D3(BJ)": 7.8, "r²SCAN-D4": 8.5, "LC-ωPBE-D3(BJ)": 8.4, "CCSD(T)": 7.7}]}, {"quantity": "the product's shortest bond from the centre to that ligand, in Å", "methods_and_checks": ["B3LYP-D4 in C-PCM water, with no outer waters. Each species' form was chosen by ωB97M-V, allowing for outer waters, and so needn't be its lowest without them, or in another method."], "members": [{"member": "q = 0", "note": "In [WOF₄(H₂O)].", "B3LYP-D4": 1.881}, {"member": "q = −1", "note": "In [WOF₄(OH)]⁻.", "B3LYP-D4": 1.914}, {"member": "q = −2", "note": "In [WO₂F₄]²⁻.", "B3LYP-D4": 1.947}]}]}